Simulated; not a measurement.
{"formula": "V4CoGaC2", "space_group": "P-6m2", "property": "plasma frequency and Fermi velocity", "method": {"name": "r²SCAN", "program": "The DFT code and BoltzTraP2 26.3.1", "known_error": "In our tests on 28 metals, its plasma frequencies missed the measured ones by 13% in the median and were mostly too high, most of all in the magnets Fe and FeSn, at 1.7 and 2.6 times the measured."}, "notes": ["BoltzTraP2 interpolated the bands from 730 irreducible k-points. The sums over the Fermi surface are at 300 K, without spin–orbit coupling, averaged over magnetic domains. The plasma frequency is Drude's, unscreened. All electrons are taken to have one mean free path λ, which isn't calculated. Correlations that make electrons heavier are left out.", "These are the figures of the magnetic order that is given, and can change much with that order.", "The remaining notes are on the crystal's structure and ground state.", "r²SCAN puts the magnetic metals Cr, Fe and Co too low in energy beside many of their compounds, so one that has been made can seem unstable, most of all where that element is among its competing phases.", "A non-collinear magnetic order, of which none was calculated, may be lower.", "r²SCAN can give a metal moments that are too large, or that the real one lacks, and can choose the wrong order."], "caution": "The crystal's structure or ground state is in some doubt; see the notes after the results.", "values": {"plasma_frequency_eV": 1.53, "rms_fermi_velocity_1e5_m_per_s": 1.52, "resistivity_times_mean_free_path_1e-16_ohm_m2": 34.9, "lowest_plasma_frequency_eV": 1.1, "highest_plasma_frequency_eV": 1.71, "resistivity_times_mean_free_path_along_best_axis_1e-16_ohm_m2": 28.5, "resistivity_times_mean_free_path_along_worst_axis_1e-16_ohm_m2": 63.0}, "structure": {"cell": {"a": 2.875, "c": 12.616}, "sites": [["V", "2g", 0, 0, 0.3329], ["V", "2h", "1/3", "2/3", 0.1536], ["Co", "1a", 0, 0, 0], ["Ga", "1d", "1/3", "2/3", 0.5], ["C", "2i", "2/3", "1/3", 0.2436]], "relaxed_in": "r²SCAN", "starting_structure": "a calculated one from the Open Quantum Materials Database"}, "ground_state": {"method": "r²SCAN", "program": "dft", "energy_above_hull_meV_per_atom": 84, "magnetic_order": "antiferromagnetic"}, "notes_on_the_results": {"notes": ["The plasma frequency is 1.71 eV in the ab plane and 1.10 along c, with a root mean square of 1.53. On their own k-mesh, these sums have 0.44 states per eV and atom at the Fermi level.", "The resistivity times λ is 28.5 × 10⁻¹⁶ Ω m² in the ab plane and 63.0 along c, with a harmonic mean of 34.9.", "The remaining notes are on the crystal's structure and ground state.", "In its magnetic order, a distortion shifts atoms by up to 0.06 Å, which is averaged out in the structure that is given."]}, "run_times": {"this_property": ["r²SCAN single point with band energies, 12 runs (32 atoms, 400 k-points, spin-polarised): from 2.6 min (bands at 50 k-points) to 6.0 min (bands at 288 k-points) on 16 vCPUs, summing to 47 min.", "BoltzTraP2, band interpolation and Boltzmann transport, 4 runs (32 atoms): from 5 s (32 bands, 114 irreducible k-points) to 8 s (32 bands, 730 irreducible k-points) on 4 vCPUs (AMD EPYC), summing to 27 s.", "Together these used 13 vCPU-hours."]}}